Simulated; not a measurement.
{"formula": "LaFePoO6", "space_group": "P-31c", "property": "Bader charges", "method": {"name": "r²SCAN+U (U = 2.5 eV on Fe), with Bader's analysis of the density", "program": "our DFT code", "known_error": "In our tests on over 100 crystals, our DFT code's and VASP's mean charges of an element differed by 0.01 e in the median, and by about 0.3 e at most, in perchlorates, where our DFT code's match a calculation with all the electrons."}, "notes": ["A Bader charge is not an oxidation state: in a salt it's usually smaller, and in an alloy it also counts how the atoms share the space.", "Our own script averages the atoms' charges, and gives any maximum of the density on a bond between two like atoms of a non-metal or metalloid to those atoms.", "The values leave out spin–orbit coupling.", "The remaining notes are on the crystal's structure and ground state.", "Nearly all the compounds of Po from which the hull is built are copies of like elements' compounds, so a missing competing phase is likelier than usual.", "In our tests on oxides, the gap in r²SCAN with a U missed measured ones by 0.5 eV on average, and was about as often too wide as too narrow.", "r²SCAN+U can choose the wrong magnetic order, or give one to a crystal that really has none."], "values": {"mean_charges_e": {"La": 2.31, "Fe": 1.94, "Po": 3.01, "O": -1.21}, "mean_basin_volumes_Å3": {"La": 19.5, "Fe": 7.6, "Po": 11.7, "O": 15.0}}, "structure": {"cell": {"a": 5.338, "c": 10.458}, "sites": [["La", "2b", 0, 0, 0], ["Fe", "2c", "1/3", "2/3", 0.25], ["Po", "2d", "2/3", "1/3", 0.25], ["O", "12i", -0.0015, 0.3673, 0.6418]], "relaxed_in": "r²SCAN+U (U = 2.5 eV on Fe)", "starting_structure": "a guess, made by putting other elements into another crystal's structure, with its cell estimated from like compounds, by learned potentials and a fit to DFT's volumes"}, "ground_state": {"method": "r²SCAN+U", "program": "our DFT code", "energy_above_hull_meV_per_atom": 38, "magnetic_order": "antiferromagnetic"}, "run_times": {"this_property": ["Our DFT code, r²SCAN+U single point with Bader charges (36 atoms, 96 k-points, spin-polarised): 96 s on 16 vCPUs (Intel Xeon)."]}}